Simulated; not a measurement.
{"formula": "CaMg2AsN", "space_group": "P4/mmm", "property": "elastic stiffness", "method": {"name": "r²SCAN, from the stresses under strains of about 1% with the atoms relaxed, at 0 K", "program": "dft", "known_error": "In our tests of r²SCAN on semiconductors and insulators without moments, the bulk modulus was typically 6% from the measured one (167 crystals), and the shear modulus 4%, mostly too high (57). The strained cells have tetrahedra with Blöchl's correction."}, "notes": ["The constants are the independent ones, in Voigt's notation, with x along a and y in the plane of a and b.", "The first three moduli are a polycrystal's, as Hill's means of Reuss's and Voigt's bounds, and they give the sound speeds and the Debye temperature. The hydrostatic bulk modulus is a single crystal's, in the limit of zero pressure. The minimum conductivity is Cahill's estimate of what vibrations alone would carry in the same solid fully disordered, at high temperature, and isn't the crystal's.", "An elastically stable crystal can still have unstable vibrations."], "caution": "The crystal's structure or ground state is in some doubt; see the notes after the results.", "values": {"bulk_modulus_GPa": 82.6, "shear_modulus_GPa": 69.6, "young_modulus_GPa": 163, "poisson_ratio": 0.17, "elastically_stable": true, "elastic_constants_GPa": {"C11": 174, "C12": 60.6, "C13": 26.8, "C33": 169, "C44": 61.5, "C66": 97.6}, "density_g_per_cm3": 3.46, "hydrostatic_bulk_modulus_GPa": 82.2, "bulk_modulus_bounds_GPa": [82.2, 82.9], "shear_modulus_bounds_GPa": [68.2, 71.0], "universal_anisotropy_index": 0.22, "bulk_over_shear_modulus": 1.19, "young_moduli_along_x_y_z_GPa": [151, 151, 163], "linear_compressibilities_along_x_y_z_per_TPa": [3.72, 3.72, 4.72], "longitudinal_sound_speed_km_per_s": 7.12, "transverse_sound_speed_km_per_s": 4.49, "mean_sound_speed_km_per_s": 4.94, "debye_temperature_K": 571, "minimum_lattice_thermal_conductivity_W_per_m_K": 1.4}, "structure": {"cell": {"a": 4.237, "c": 4.75}, "sites": [["Ca", "1a", 0, 0, 0], ["Mg", "2e", 0, 0.5, 0.5], ["As", "1c", 0.5, 0.5, 0], ["N", "1b", 0, 0, 0.5]], "relaxed_in": "r²SCAN", "starting_structure": "a calculated one from the Alexandria database"}, "ground_state": {"method": "r²SCAN", "program": "dft", "energy_above_hull_meV_per_atom": 92, "magnetic_order": "none"}, "notes_on_the_results": {"notes": ["The remaining notes are on the crystal's structure and ground state.", "In r²SCAN, a gap as narrow as this crystal's is often half the real one, or less."]}, "run_times": {"this_property": ["r²SCAN relaxation in a fixed cell for the elastic constants, 4 runs (5 atoms, 3,584 k-points, 1 step): 11 to 18 s each on 16 vCPUs (AMD EPYC), summing to 60 s."]}}